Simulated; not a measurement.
{"formula": "Pd4PtAg", "space_group": "Fddd", "property": "magnetocrystalline anisotropy and orbital moments", "method": {"name": "r²SCAN with spin–orbit coupling, in the projected form, by second variation, summed by tetrahedra, without the spins' canting", "program": "dft", "known_error": "On 20 ferromagnetic metals in our tests, given their measured structures and orders, it had the measured easy direction for 16 and the anisotropy constant within a factor of two for 10, but another order can reverse its sign. r²SCAN has no unique form for spins that can tilt. On 60 random magnets with small cells, in the DFT code but with smearing, older PAW data and coarser k-meshes, the spin–orbit part in its multicollinear form, which we trust less, differed from the projected form's by a median of 21%, and had the other sign for 6."}, "notes": ["The anisotropy field is 2K/M, the magnetic hardness is √(K/μ₀M²), and the bound on the energy product is for a coercivity as large as that field.", "With so heavy an element, second variation can be a third off a self-consistent result.", "The anisotropy is for 0 K, and includes the dipolar energy. We haven't tested the orbital moments against measurements.", "An element's sites are numbered as they come in the structure.", "The remaining notes are on the crystal's structure and ground state.", "The magnetic orders were compared without spin–orbit coupling, which is strong on Pt, and can change which is lowest."], "caution": "The crystal's structure or ground state is in some doubt; see the notes after the results.", "structure": {"origin_choice": 2, "cell": {"a": 5.61, "b": 7.85, "c": 16.711}, "sites": [["Pd", "16g", 0.125, 0.125, 0.2892], ["Pd", "16g", 0.125, 0.125, 0.4559], ["Pt", "8a", 0.125, 0.125, 0.125], ["Ag", "8b", 0.125, 0.125, 0.625]], "relaxed_in": "r²SCAN", "starting_structure": "a calculated one from the Alexandria database"}, "values": {"anisotropy_constant_MJ_per_m3": 5.17, "anisotropy_energy_meV_per_magnetic_atom": 0.59, "easy_axis": "c", "hard_axis": "a", "direction_is_clear_of_the_k_point_error": true, "anisotropy_field_T": 64, "magnetic_hardness_parameter": 12.5, "bound_on_the_energy_product_kJ_per_m3": 8, "spin_magnetisation_T": 0.2, "orbital_moments_μB": {"spins along c": {"Pd1": 0.024, "Pd2": 0.02, "Pt": 0.174}, "spins along b": {"Pd1": 0.024, "Pd2": 0.019, "Pt": 0.161}}}, "ground_state": {"method": "r²SCAN", "program": "dft", "energy_above_hull_meV_per_atom": 20, "magnetic_order": "ferromagnetic"}, "notes_on_the_results": {"notes": ["Spin–orbit coupling is added to the collinear state by second variation. In r²SCAN the spin moments within atomic spheres are Pd1 0.31, Pd2 0.31, Pt 0.42 μB. The magnetic atoms are taken to be those of Pd1, Pd2 and Pt.", "The easiest direction is c. Spins along b cost 0.59 meV per magnetic atom more, and along a, the hardest, 0.96. The barrier between the first two is K = 5.17 MJ/m³, to within about 0.30 from the k-points and how they are summed.", "In meV per magnetic atom, the energy along b less that along c is made of +0.53 from spin–orbit coupling in second variation with smearing, +0.07 from removing the smearing and +0.00 from the dipolar fields between the atoms (without a sample's shape). Half the change in each element's spin–orbit energy is Pd −0.18, Pt +0.59, Ag −0.02. That splits what two elements cause together equally between them, and would add up to the first part if second order were exact.", "Orbital moments are means over a site's atoms, projected on orthogonalised (Löwdin) atomic orbitals, in second variation, and positive where parallel to the atom's spin.", "The dipolar part is summed over the spin density of the run without spin–orbit coupling. It leaves out each atom's field on itself, taking an atom to be all the points that lie nearest to it.", "In its projected form, r²SCAN sees the spin density only along the direction that is being tested, so a tilt of the spins away from that direction has no exchange field. Symmetry lets the spins cant when they lie along some of these directions. The projected form leaves out the energy of that canting, which can exceed the whole anisotropy, and reverse its sign.", "The finest k-mesh has 6,912 points. The directions' energies are summed on it by tetrahedra, which have no smearing but converge more slowly with the k-mesh. The density, the spin and orbital moments and the elements' shares have a Gaussian smearing of 0.1 eV. The PAW data and the cutoff, of 627 eV, are the defaults of the DFT code.", "The remaining notes are on the crystal's structure and ground state.", "DFT often gives a metal weak moments that the real one lacks, so this one's may not be real.", "Spin–orbit coupling takes the ground state's density of states at the Fermi level from 0.98 to 1.21 per eV per atom. So large a change may come from a sharp peak, and is then unreliable.", "Spin–orbit coupling takes the ground state's largest spin moment from 0.43 to 0.30 μB."]}, "run_times": {"this_property": ["r²SCAN single point (12 atoms, 256 k-points, spin-polarised): 2.4 min on 8 vCPUs (Intel Xeon).", "NumPy and SciPy, dipolar sum over the spin density: 15 s on 8 vCPUs (Intel Xeon).", "r²SCAN single point with force-theorem magnetic anisotropy, continued from the converged state, 3 runs (12 atoms, 256 k-points, spin-polarised): from 4.0 min to 33 min (6,912-point k-mesh for the non-self-consistent bands) on 8 vCPUs (Intel Xeon), summing to 49 min.", "Together these used 6.9 vCPU-hours."]}}